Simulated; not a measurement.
{"formula": "PON", "space_group": "Cc", "property": "band gap", "method": {"name": "HSE06, without phonons or spin–orbit coupling, but for the values that name the coupling", "program": "dft"}, "notes": ["HSE06's band edges were sought on its k-mesh, at points where the ground state's bands lie at or near their edges, and where its own levels pointed to a narrower gap. So a place that symmetry doesn't fix is usually taken from those bands, and is only rough.", "Coordinates of k are in the reciprocal axes of the conventional cell."], "structure": {"cell": {"a": 13.278, "b": 4.577, "c": 8.501, "beta": 128.21}, "sites": [["P", "4a", 0, 0.0383, 0], ["P", "4a", 0.1534, 0.2452, 0.8915], ["P", "4a", 0.3338, 0.2584, 0.6111], ["O", "4a", 0.2167, 0.4373, 0.4308], ["O", "4a", 0.2819, 0.0626, 0.0658], ["O", "4a", 0.4344, 0.2528, 0.5719], ["N", "4a", 0.0579, 0.2682, 0.9378], ["N", "4a", 0.1079, 0.1516, 0.6826], ["N", "4a", 0.3826, 0.3541, 0.8199]], "relaxed_in": "r²SCAN", "starting_structure": "a calculated one from the Alexandria database"}, "values": {"band_gap_eV": 6.36, "gap_type": "indirect", "valence_top_at": "near k = (0, 0.59, 0)", "conduction_bottom_at": "Γ", "least_direct_gap_eV": 6.64, "least_direct_gap_at": "near k = (1, 0.39, 0)", "band_gap_with_spin_orbit_eV": 6.36}, "ground_state": {"method": "r²SCAN", "program": "dft", "energy_above_hull_meV_per_atom": 55, "band_gap_eV": 5.33, "magnetic_order": "none"}, "notes_on_the_results": {"notes": ["Spin–orbit coupling doesn't change the gap in r²SCAN on this structure, and so is taken not to change HSE06's.", "The remaining notes are on the crystal's structure and ground state.", "The crystal lies 55 meV per atom above another structure of this formula, one from the Materials Project in space group I2_12_12_1."], "on_the_method": {"known_error": "In our tests on 19 crystals other than halides to which it gave over 6 eV, HSE06 missed the measured gap, mostly an edge of absorption, by 0.65 eV on average, and was usually too narrow."}}, "run_times": {"this_property": ["HSE06 single point with band energies (18 atoms, 30 k-points, bands at 6 k-points): 16 s on 16 vCPUs (AMD EPYC).", "r²SCAN+SOC single point with band energies (18 atoms, 45 k-points, with a search for the band edges over many further k-points): 37 s on 16 vCPUs (AMD EPYC).", "Together these used 14 vCPU-minutes.", "Of these, the runs added for a study of the band edges with spin–orbit coupling (methods run: r²SCAN+SOC) used 9.9 vCPU-minutes.", "A calculation may also rest on runs that weren't added for it."]}}